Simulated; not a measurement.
{"formula": "ScNi5Zn7", "space_group": "Imm2", "property": "Bader charges", "method": {"name": "r²SCAN, with Bader's analysis of the density", "program": "our DFT code", "known_error": "In our tests on over 100 crystals, our DFT code's and VASP's mean charges of an element differed by 0.01 e in the median, and by about 0.3 e at most, in perchlorates, where our DFT code's match a calculation with all the electrons."}, "notes": ["Sites are numbered by element in the order of the structure's list, and are given only where an element's atoms differ by 0.05 e or more.", "A Bader charge is not an oxidation state: in a salt it's usually smaller, and in an alloy it also counts how the atoms share the space.", "Our own script averages the atoms' charges, and gives any maximum of the density on a bond between two like atoms of a non-metal or metalloid to those atoms.", "Electrons between the atoms, as in an electride, count as an atom's unless the density has a maximum there."], "values": {"mean_charges_e": {"Sc": 1.62, "Ni": -0.4, "Zn": 0.06}, "charges_of_unlike_sites_e": {"Zn1": 0.05, "Zn2": 0.12, "Zn3": 0.0, "Zn4": 0.02, "Zn5": 0.1}, "mean_basin_volumes_Å3": {"Sc": 11.3, "Ni": 12.9, "Zn": 13.4}}, "structure": {"cell": {"a": 4.93, "b": 8.333, "c": 8.279}, "sites": [["Sc", "2a", 0, 0, 0], ["Ni", "2b", 0, 0.5, 0.3077], ["Ni", "8e", 0.2476, 0.2476, 0.7836], ["Zn", "2a", 0, 0, 0.3516], ["Zn", "2a", 0, 0, 0.6751], ["Zn", "2b", 0, 0.5, 0.7557], ["Zn", "4d", 0, 0.291, 0.5295], ["Zn", "4d", 0, 0.342, 0.0397]], "relaxed_in": "r²SCAN", "starting_structure": "a calculated one from the Alexandria database"}, "ground_state": {"method": "r²SCAN", "program": "our DFT code", "energy_above_hull_meV_per_atom": 23, "magnetic_order": "none"}, "run_times": {"this_property": ["Our DFT code, r²SCAN single point with Bader charges (13 atoms, 500 k-points): 26 s on 16 vCPUs (AMD EPYC)."]}}